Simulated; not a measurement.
{"formula": "C14H18CuN4O14", "space_group": "P-1", "property": "electric field gradients and quadrupole couplings", "method": {"name": "r²SCAN+rVV10", "program": "dft", "known_error": "In our tests on 74 crystals, none a known magnet or with a U, 83 quadrupole couplings lay typically 10% from the measured ones, but small ones can be far off, and in four salts with nearly degenerate d orbitals Fe's Mössbauer splittings were mostly 1.6 to 3 times too large."}, "notes": ["The gradients are for atoms at rest. Vzz is the tensor's principal value of largest size. A coupling is the size of eQVzz/h, for the isotope's tabulated quadrupole moment Q (Stone, IAEA, INDC(NDS)-0833, 2021). A site's number counts its element's sites in the structure's order.", "The gradients are those of the magnetic state, whose order, uneven filling of the orbitals or slight distortion can give a site a gradient or an asymmetry that the structure's symmetry forbids. Where it makes a site's atoms differ, the largest is given. An NQR line leaves out the hyperfine field of that order, which would split it.", "Our tests had no ²H, and no ¹⁴N in a molecule. Where water or a CH₃, NH₃ or NH₄ group turns, a measured coupling is an average, and can be far smaller.", "The remaining notes are on the crystal's structure and ground state.", "Without a U, the gap in r²SCAN+rVV10 of a compound with moments on an open d shell can be several times too narrow.", "r²SCAN+rVV10 can choose the wrong magnetic order, or give one to a crystal that really has none."], "caution": "Some of these results are doubtful; see the notes after them.", "structure": {"cell": {"a": 7.394, "b": 6.662, "c": 9.963, "alpha": 87.7, "beta": 76.82, "gamma": 78.16}, "sites": [["N", "2i", 0.1274, 0.0202, 0.804], ["N", "2i", 0.3713, 0.3341, 0.2216], ["H", "2i", 0.0752, 0.4662, 0.8854], ["H", "2i", 0.0675, 0.7624, 0.7286], ["H", "2i", 0.2302, 0.2073, 0.0696], ["H", "2i", 0.1661, 0.5454, 0.4032], ["H", "2i", 0.315, 0.3779, 0.8916], ["H", "2i", 0.262, 0.7708, 0.1524], ["H", "2i", 0.3498, 0.3718, 0.6254], ["H", "2i", 0.3545, 0.1402, 0.4313], ["H", "2i", 0.3623, 0.7584, -0.0034], ["Cu", "1a", 0, 0, 0], ["C", "2i", 0.1821, 0.3287, 0.8941], ["C", "2i", 0.1321, 0.8946, 0.7012], ["C", "2i", 0.2026, 0.1888, 0.7761], ["C", "2i", 0.211, 0.9356, 0.565], ["C", "2i", 0.2137, 0.8027, 0.4482], ["C", "2i", 0.2881, 0.2365, 0.643], ["C", "2i", 0.2904, 0.1095, 0.5366], ["O", "2i", 0.1212, 0.2325, 0.0223], ["O", "2i", 0.1494, 0.6342, 0.4865], ["O", "2i", 0.1981, 0.3906, 0.2762], ["O", "2i", 0.245, 0.7437, 0.0611], ["O", "2i", 0.2708, 0.8501, 0.3284], ["O", "2i", 0.4172, 0.2131, 0.1183], ["O", "2i", 0.5049, 0.6105, 0.7332]], "relaxed_in": "r²SCAN+rVV10", "starting_structure": "a measured one from the Crystallography Open Database"}, "values": {"sites": {"N1": {"Vzz_1e21_V_per_m2": -5.43, "asymmetry": 0.11, "isotope": "14N", "quadrupole_coupling_size_MHz": 2.68, "highest_NQR_line_MHz": 2.09}, "N2": {"Vzz_1e21_V_per_m2": 0.55, "asymmetry": 0.49, "isotope": "14N", "quadrupole_coupling_size_MHz": 0.272, "highest_NQR_line_MHz": 0.238}, "H1": {"Vzz_1e21_V_per_m2": 2.57, "asymmetry": 0.11, "isotope": "2H", "quadrupole_coupling_size_MHz": 0.177, "highest_NQR_line_MHz": 0.138}, "H2": {"Vzz_1e21_V_per_m2": 2.75, "asymmetry": 0.07, "isotope": "2H", "quadrupole_coupling_size_MHz": 0.19, "highest_NQR_line_MHz": 0.146}, "H3": {"Vzz_1e21_V_per_m2": 2.47, "asymmetry": 0.19, "isotope": "2H", "quadrupole_coupling_size_MHz": 0.17, "highest_NQR_line_MHz": 0.136}, "H4": {"Vzz_1e21_V_per_m2": 2.42, "asymmetry": 0.12, "isotope": "2H", "quadrupole_coupling_size_MHz": 0.167, "highest_NQR_line_MHz": 0.13}, "H5": {"Vzz_1e21_V_per_m2": 2.64, "asymmetry": 0.1, "isotope": "2H", "quadrupole_coupling_size_MHz": 0.182, "highest_NQR_line_MHz": 0.141}, "H6": {"Vzz_1e21_V_per_m2": 3.69, "asymmetry": 0.11, "isotope": "2H", "quadrupole_coupling_size_MHz": 0.255, "highest_NQR_line_MHz": 0.198}, "H7": {"Vzz_1e21_V_per_m2": 2.84, "asymmetry": 0.07, "isotope": "2H", "quadrupole_coupling_size_MHz": 0.196, "highest_NQR_line_MHz": 0.151}, "H8": {"Vzz_1e21_V_per_m2": 2.93, "asymmetry": 0.02, "isotope": "2H", "quadrupole_coupling_size_MHz": 0.202, "highest_NQR_line_MHz": 0.153}, "H9": {"Vzz_1e21_V_per_m2": 3.67, "asymmetry": 0.12, "isotope": "2H", "quadrupole_coupling_size_MHz": 0.254, "highest_NQR_line_MHz": 0.198}, "Cu": {"Vzz_1e21_V_per_m2": -16.3, "asymmetry": 0.35, "Vzz_axis": "at 89° to its shortest bond (to N)", "isotope": "63Cu", "quadrupole_coupling_size_MHz": 86.6, "highest_NQR_line_MHz": 44.2}, "C1": {"Vzz_1e21_V_per_m2": 4.23, "asymmetry": 0.31}, "C2": {"Vzz_1e21_V_per_m2": 3.43, "asymmetry": 0.85}, "C3": {"Vzz_1e21_V_per_m2": 3.31, "asymmetry": 0.81}, "C4": {"Vzz_1e21_V_per_m2": 1.94, "asymmetry": 0.6}, "C5": {"Vzz_1e21_V_per_m2": 3.46, "asymmetry": 0.77}, "C6": {"Vzz_1e21_V_per_m2": 2.78, "asymmetry": 0.17}, "C7": {"Vzz_1e21_V_per_m2": 4.34, "asymmetry": 0.09}, "O1": {"Vzz_1e21_V_per_m2": -15.0, "asymmetry": 0.91, "isotope": "17O", "quadrupole_coupling_size_MHz": 9.27, "highest_NQR_line_MHz": 2.49}, "O2": {"Vzz_1e21_V_per_m2": 12.5, "asymmetry": 0.21, "isotope": "17O", "quadrupole_coupling_size_MHz": 7.72, "highest_NQR_line_MHz": 2.3}, "O3": {"Vzz_1e21_V_per_m2": 21.5, "asymmetry": 0.7, "isotope": "17O", "quadrupole_coupling_size_MHz": 13.3, "highest_NQR_line_MHz": 3.69}, "O4": {"Vzz_1e21_V_per_m2": -13.1, "asymmetry": 0.87, "isotope": "17O", "quadrupole_coupling_size_MHz": 8.09, "highest_NQR_line_MHz": 2.19}, "O5": {"Vzz_1e21_V_per_m2": -14.3, "asymmetry": 0.18, "isotope": "17O", "quadrupole_coupling_size_MHz": 8.87, "highest_NQR_line_MHz": 2.64}, "O6": {"Vzz_1e21_V_per_m2": 21.9, "asymmetry": 0.55, "isotope": "17O", "quadrupole_coupling_size_MHz": 13.5, "highest_NQR_line_MHz": 3.86}, "O7": {"Vzz_1e21_V_per_m2": -21.1, "asymmetry": 0.95, "isotope": "17O", "quadrupole_coupling_size_MHz": 13.1, "highest_NQR_line_MHz": 3.49}}}, "ground_state": {"method": "r²SCAN+rVV10", "program": "dft", "energy_above_hull_meV_per_atom": 332, "magnetic_order": "ferromagnetic", "kind_of_order_is_decided_in_this_method": false}, "notes_on_the_results": {"notes": ["By Löwdin's projections, Cu's d orbitals hold 9.28 electrons, and dxy + dx²−y² − (dxz + dyz)/2 − dz² is −0.62, with z along the axis of Vzz. These counts move charge from anions to cations, so they compare only between sites with like neighbours, and to about 0.03 electron. A positive imbalance makes Vzz more positive, but uneven p orbitals, which aren't counted, often outweigh it.", "Where the asymmetry is near 1, Vzz's sign and axis say little.", "The remaining notes are on the crystal's structure and ground state.", "The crystal's relaxation moved far from the starting structure.", "Its volume ends 10% smaller and its cell's b ends 10% shorter than in the measured structure from which it began. The calculation leaves out thermal and zero-point expansion.", "The magnetic order is undecided, since the lowest states are too close to rank with confidence."]}, "run_times": {"this_property": ["r²SCAN+rVV10 single point with electric field gradients (51 atoms, 100 k-points, spin-polarised): 68 s on 16 vCPUs (AMD EPYC).", "r²SCAN+rVV10 single point (51 atoms, 100 k-points, spin-polarised): 85 s on 16 vCPUs (AMD EPYC).", "Together these used 41 vCPU-minutes."]}}